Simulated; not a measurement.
{"series": "Zn in place of B at the dislocations of BAs", "what_changes": "the dislocation", "about": "These values are gathered from the members' own records, and the series may have further members that aren't given here. A pair of members is compared in the methods that have both. The methods disagree on it if two put it in opposite orders, each by more than any stated margin, and it's otherwise too close to tell if one is within that margin. Signs are counted likewise. A percentage is null where the mean size is within the margin. Agreement between methods doesn't show that they're right.", "quantities": [{"quantity": "the binding energy at the best place found, with the Fermi level at mid-gap unless a note says otherwise, in eV (positive for attraction)", "methods_and_checks": ["Plane-wave PAW DFT, on periodic arrays of dislocations 1 to 4 nm apart. r²SCAN relaxed the structures, and the other methods are single points. This kind of calculation missed its small check against measurements. In Si, r²SCAN binds neutral O 44% and neutral B 90% more strongly than measured, and neutral Au 53% more weakly, though measurements average over sites. A weaker check of sites, mostly against images of nitride alloys, passed with 9 of 10: in eight cases in GaN, AlN and diamond (four from one experiment) r²SCAN puts the solute on the observed side of the core, as its size alone would, and in GaN it picks the dislocation that gathers more Al, but not the one that gathers more Mg. Binding energies in other hosts, and the charge levels, are unchecked."], "members": [{"member": "90° Shockley partial (As core; double period)", "note": "Its charge is −1 at the core and −1 in the perfect crystal. Its Fermi level is 15% of the way up the gap. Its record lists doubts.", "r²SCAN": 1.79, "HSE06": 1.89, "dielectric-dependent r²SCAN hybrid": 1.86}, {"member": "90° Shockley partial (B core; double period)", "note": "Its charge is −1 at the core and −1 in the perfect crystal. In r²SCAN the clean cell would itself take up charge at that Fermi level, so the neutral line isn't the true reference there. Its record lists other doubts."}, {"member": "30° Shockley partial (As core)", "note": "Its charge is −1 at the core and −1 in the perfect crystal. In r²SCAN the clean cell would itself take up charge at that Fermi level, so the neutral line isn't the true reference there. Its record lists other doubts.", "r²SCAN": 1.15, "HSE06": 1.22, "dielectric-dependent r²SCAN hybrid": 1.19}, {"member": "30° Shockley partial (B core)", "note": "Its charge is −1 at the core and −1 in the perfect crystal. In r²SCAN the clean cell would itself take up charge at that Fermi level, so the neutral line isn't the true reference there. Its record lists other doubts."}]}]}